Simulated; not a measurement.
{"formula": "MnAu4Al", "space_group": "C2/m", "property": "Mössbauer parameters", "of": {"nucleus": "197Au"}, "method": {"name": "r²SCAN", "program": "dft", "known_error": "Those of linear gold(I) were 11 to 38% too small, and those of square-planar gold(III) up to 1.9 mm/s off, most of all where the measured one is near zero. These runs use the DFT code's usual PAW data, as the ground state did."}, "notes": ["The hyperfine field rests on the calculated magnetic order, leaves out its orbital and dipolar parts, which can be as large, and isn't given as a value. It has hardly been tested at this nucleus, and may be several times off.", "Spin–orbit coupling is left out, which can move the gradients at and beside Au. In our tests it moved some heavy elements' by next to nothing, and Bi's in Bi₂Se₃ by over half.", "The gradients are those of the magnetic state, whose order, uneven filling of the orbitals or slight distortion can give a site a gradient or an asymmetry that the structure's symmetry forbids.", "The remaining notes are on the crystal's structure and ground state.", "A non-collinear magnetic order, of which none was calculated, may be lower.", "r²SCAN can give a metal moments that are too large, or that the real one lacks, and can choose the wrong order."], "values": {"sites": {"Au1": {"isomer_shift_mm_per_s": null, "quadrupole_splitting_mm_per_s": -1.46, "Vzz_1e21_V_per_m2": -13.6, "asymmetry": 0.26, "Vzz_axis": "along its bonds to Au and Mn", "contact_hyperfine_field_T": null}, "Au2": {"isomer_shift_mm_per_s": null, "quadrupole_splitting_mm_per_s": -1.25, "Vzz_1e21_V_per_m2": -11.8, "asymmetry": 0.08, "Vzz_axis": "towards a neighbouring Au", "contact_hyperfine_field_T": null}}}, "structure": {"cell": {"a": 9.485, "b": 3.372, "c": 6.661, "beta": 110.95}, "sites": [["Mn", "2a", 0, 0, 0], ["Au", "4i", 0.3354, 0, 0.1761], ["Au", "4i", 0.3487, 0, 0.6644], ["Al", "2c", 0, 0, 0.5]], "relaxed_in": "r²SCAN", "starting_structure": "a guess, made by putting other elements into another crystal's structure, and relaxing or resizing it with learned potentials"}, "ground_state": {"method": "r²SCAN", "program": "dft", "energy_above_hull_meV_per_atom": 0, "magnetic_order": "antiferromagnetic"}, "notes_on_the_results": {"notes": ["The parameters are for atoms at rest. Velocities are for the γ ray of 77.3 keV. The splitting has the sign of eQVzz, for the ground level's tabulated quadrupole moment Q of +547 mb (Stone, IAEA, INDC(NDS)-0833, 2021). A site's number counts its element's sites in the structure's order.", "At Au1 the isomer shift comes out as +1.86 mm/s.", "At Au1 the calculation gives a contact hyperfine field of size 46.5 T.", "At Au2 the isomer shift comes out as +2.03 mm/s.", "At Au2 the calculation gives a contact hyperfine field of size 81.3 T.", "By Löwdin's projections in the DFT code, Au1's d orbitals hold 9.70 electrons, and dxy + dx²−y² − (dxz + dyz)/2 − dz² is +0.01, with z along the axis of Vzz; Au2's d orbitals hold 9.68 electrons, and dxy + dx²−y² − (dxz + dyz)/2 − dz² is +0.01, with z along the axis of Vzz. These counts move charge from anions to cations, so they compare only between sites with like neighbours, and to about 0.03 electron. A positive imbalance makes Vzz more positive, but uneven p orbitals, which aren't counted, often outweigh it.", "The isomer shift is against a source in Pt, from the density at the nucleus by a straight line that is fitted to the measured shifts of 12 sites. It misses those by nearly a fifth of their range, so the shift isn't given as a value."]}, "run_times": {"this_property": ["r²SCAN single point with electric field gradients (12 atoms, 960 k-points, spin-polarised): 44 s on 16 vCPUs (Intel Xeon).", "r²SCAN single point with electric field gradients on a coarser k-mesh as a check (12 atoms, 480 k-points, spin-polarised): 32 s on 16 vCPUs (Intel Xeon).", "r²SCAN single point (12 atoms, 480 k-points, spin-polarised): 49 s on 16 vCPUs (AMD EPYC).", "Together these used 33 vCPU-minutes."]}}